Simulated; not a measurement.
{"formula": "TaBSe", "space_group": "R-3m", "property": "plasma frequency and Fermi velocity", "method": {"name": "r²SCAN+rVV10", "program": "The DFT code and BoltzTraP2 26.3.1", "known_error": "In our tests on 28 metals, its plasma frequencies missed the measured ones by 13% in the median and were mostly too high, most of all in the magnets Fe and FeSn, at 1.7 and 2.6 times the measured."}, "notes": ["BoltzTraP2 interpolated the bands from 1909 irreducible k-points. The sums over the Fermi surface are at 300 K, without spin–orbit coupling. The plasma frequency is Drude's, unscreened. All electrons are taken to have one mean free path λ, which isn't calculated. Correlations that make electrons heavier are left out."], "values": {"plasma_frequency_eV": 2.9, "rms_fermi_velocity_1e5_m_per_s": 5.36, "resistivity_times_mean_free_path_1e-16_ohm_m2": 34.7, "lowest_plasma_frequency_eV": 0.59, "highest_plasma_frequency_eV": 3.53, "resistivity_times_mean_free_path_along_best_axis_1e-16_ohm_m2": 23.6, "resistivity_times_mean_free_path_along_worst_axis_1e-16_ohm_m2": 597}, "structure": {"cell": {"a": 3.246, "c": 29.65}, "sites": [["Ta", "6c", 0, 0, 0.0521], ["B", "6c", 0, 0, 0.3338], ["Se", "6c", 0, 0, 0.2215]], "relaxed_in": "r²SCAN+rVV10", "starting_structure": "a calculated one from the Alexandria database"}, "ground_state": {"method": "r²SCAN+rVV10", "program": "dft", "energy_above_hull_meV_per_atom": 0, "magnetic_order": "none"}, "notes_on_the_results": {"notes": ["The plasma frequency is 3.53 eV in the ab plane and 0.59 along c, with a root mean square of 2.90. On their own k-mesh, these sums have 0.17 states per eV and atom at the Fermi level.", "The resistivity times λ is 23.6 × 10⁻¹⁶ Ω m² in the ab plane and 597 along c, with a harmonic mean of 34.7."]}, "run_times": {"this_property": ["r²SCAN+rVV10 single point with band energies (6 atoms, 675 k-points, bands at 88 k-points): 13 s on 4 vCPUs (AMD EPYC).", "r²SCAN+rVV10 single point with band energies, 6 runs (6 atoms, 675 k-points): from 8 s (bands at 320 k-points) to 19 s (bands at 1,909 k-points) on 16 vCPUs (AMD EPYC), summing to 67 s.", "BoltzTraP2, band interpolation and Boltzmann transport, 4 runs (6 atoms, 2 bands): from 5 s (88 irreducible k-points) to 26 s (1,909 irreducible k-points) on 4 vCPUs (AMD EPYC), summing to 44 s.", "Together these used 22 vCPU-minutes."]}}